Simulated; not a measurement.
{"defect": "interstitial In", "place": "1.6 Å into the amorphous InGaZn₄O₇ from interface 1, amorphous InGaZn₄O₇ under amorphous HfO₂", "stack": "amorphous HfO₂ on amorphous InGaZn₄O₇", "series": ["interstitial In in a stack of amorphous HfO₂ on amorphous InGaZn₄O₇, by its depth at interface 1, amorphous InGaZn₄O₇ under amorphous HfO₂"], "model": "The clean cell has 263 atoms and is 11.0 × 11.0 Å in the plane. It repeats 14 Å of amorphous InGaZn₄O₇ and 12 Å of amorphous HfO₂, with no vacuum. The periodic stack has 14 Å of amorphous InGaZn₄O₇ and 12 Å of amorphous HfO₂, with two abrupt interfaces and no hydrogen. Both glasses were melted and quenched together, with walls to keep their cations from mixing, on the learned potential NEP89, and then annealed on the learned potential PET-MAD, while a restraint kept the layers from polarising along the normal. This one was chosen from 10 that r²SCAN relaxed, by their energies, gaps, built-in fields and odd coordinations. r²SCAN aged it by keeping whichever of 560 local disturbances lowered it, and relaxed its atoms and its period at a fixed area. It is one model of many possible local structures.", "method": "Plane-wave PAW DFT in our DFT code, with waves that fade out about a cutoff of 510 eV and end at 561, the one k-point (¼, ¼, ¼) and 0.01 eV of Gaussian smearing. The meta-GGA r²SCAN and the screened hybrid HSE06 each relaxed all the atoms, at a fixed lattice. The learned potential PET-MAD, which knows no charge, relaxed 118 starts near this site and proposed 32 forms. Rough neutral single points, and then the relaxed states' orbitals, suggested which charges could be stable with the Fermi level between about 0.0 and 2.7 eV on HSE06's scale below. No charge past ±4 was tried, nor past ±2 in a cell that differs from the clean one only by an O atom or an added H. r²SCAN relaxed the likeliest forms, and some that were built by rule, with the charge +3, +2, +1 or 0. In each charge that it held, it also relaxed any new form among the lowest two that another learned potential found from those forms and 32 or more distortions. That search had two rounds, whose starts and forms are counted together, repeats included. The second had more and other distortions, and handed up to twice as many forms to r²SCAN. HSE06 relaxed the lowest of them and further starts, with the charge +3 or +2. Each charge's lowest state was then solved again, in every functional, with a free spin and a search for lower electronic states. A charge counts only if it stays at the defect. Its periodic images are removed by this study's own solution of Komsa and Pasquarello's model, with a Gaussian charge and a fitted dipole between layers of calculated permittivity, lined up at the far atoms. As a check, HSE06 relaxed each state again in a cell of twice the area, without that search. A layer's band edges are calculated apart, in the same functional on a k-mesh, and lined up by the potential at its inner atoms. They are the bulk material's, and lack a thin layer's confinement, though a monolayer's are those of the lone sheet. A crystal's have r²SCAN's shift from spin–orbit coupling, which nothing else has, and a glass's lie in the tails of its bands. No energy has vibrations or temperature.", "known_errors": "Against 10 measured levels of dangling bonds at Si and SiC under SiO₂, HSE06 was 0.58 eV off on average (28% of the gap). That failed our check, as it did no better between like cases than predicting no change. On Si its +1/0 levels were on average 0.31 eV too low (28%), and its 0/−1 levels 0.13 eV too high (12%). On SiC those of a C adatom over a second-layer C, which may not be the measured centre, were 2.01 eV too high (62%). Against 46 measured levels of main-group defects in bulk crystals, placed in the middle of such stacks' channels, HSE06 gave a value for 43, and was 0.13 eV off on average (7% of the gap). That missed our marks, but beat predicting no change between like cases. Against 24 measured levels of transition metals placed likewise, HSE06 was 0.18 eV off on average (13% of the gap). That passed our check. Against 9 measured levels in insulators, which are less surely assigned, HSE06 gave a value for 7, and was 0.54 eV off on average (8% of the insulator's calculated gap), mostly too low. That missed our marks, but beat predicting no change between like cases. Against 36 measured valence offsets at insulators, HSE06 was 0.73 eV off on average (36% of their size), mostly too low. That missed our marks, but beat predicting no change between like cases. HSE06's isotropic hyperfine couplings were a median of 22% from 9 measured ones. That missed our marks, but beat predicting no change between like cases. A 4×4 k-mesh moved r²SCAN's formation energies of seven defects by up to 0.03 eV (about 1%) in a stack on Si that is 12 Å wide, and a Si vacancy's by 0.18 eV (about 5%) in one of 11 Å. The search for forms had one round unless the method says two, and it can miss a lower one, above all in a glass. After one round, a harder search put some charge over 0.1 eV lower in r²SCAN in 18 of 70 random defects, by 0.55 eV on average (19% of those formation energies) and up to 1.3. After two, a third round did so in 8 of 50 others, by 0.47 eV on average (23% of those formation energies) and up to 1.0. A state with fewer than two unpaired electrons had our DFT code's light search for lower electronic states, and its standard one lowered none of 180 such states. In 139 defects, VASP's r²SCAN levels on the same structures differed by 0.02 eV on average (0.8% of the first layer's HSE06 gap).", "notes": ["In HSE06 these atoms have left their sites in the clean stack, by up to 1.5 Å: in charge +3, Ga6 and O142. The energies and levels of such a charge include that rearrangement.", "In HSE06's charge +3 the stack has rebonded well beyond the defect, and an atom over 5 Å away has moved by over 1 Å. Its energy and levels include that rearrangement.", "In HSE06's charge +3 the atoms that have moved or rebonded reach nearly or right across the cell, so that form may need its own periodic images. ", "None of the other charges that were tried gave HSE06 a deep level in that range. This cell can't show a shallow level.", "In HSE06 the valence band of amorphous HfO₂ reaches into the gap of amorphous InGaZn₄O₇, to 0.30 eV, so a level or a Fermi level under that lies in that band."], "conventions": "Edges, levels and orbitals count from each functional's own valence edge of amorphous InGaZn₄O₇, where that layer comes nearest to the defect. A formation energy has the Fermi level there, and exchanges atoms with tetragonal In. A solid element has its r²SCAN structure, a dense k-mesh, and no spin unless it's Cr, Mn, Fe, Co or Ni. A hybrid's energy for a metal is a doubtful zero, as the program often warned there of an unstable state, and its search lowered Co and Ni by 0.1 to 0.3 eV an atom. Atoms keep their numbers in the clean stack. The near atoms' places count from the defect's centre, with z across the layers. Each is at its periodic image nearest that, so a bond may cross the cell's edge. An IAO charge is an atom's charge in our DFT code's intrinsic atomic orbitals.", "band_edges_eV": {"HSE06": {"amorphous InGaZn₄O₇": {"valence": 0.0, "conduction": 2.47}, "amorphous HfO₂": {"valence": 0.3, "conduction": 5.85}}, "HISS": {"amorphous InGaZn₄O₇": {"valence": 0.0, "conduction": 3.4}, "amorphous HfO₂": {"valence": 0.34, "conduction": 6.7}}, "TASK": {"amorphous InGaZn₄O₇": {"valence": 0.0, "conduction": 2.25}, "amorphous HfO₂": {"valence": 0.11, "conduction": 5.43}}, "r²SCAN": {"amorphous InGaZn₄O₇": {"valence": 0.0, "conduction": 1.32}, "amorphous HfO₂": {"valence": 0.15, "conduction": 4.6}}}, "lowest held charges as the Fermi level rises through the gap of amorphous InGaZn₄O₇": {"HSE06": ["+3"], "HISS": ["+3"], "TASK": ["+3"], "r²SCAN": ["+3"]}, "charge_states": [{"charge": "+3", "formation_energy_eV": {"HSE06": -7.07, "HISS": -9.02, "r²SCAN": -4.59}, "in_HSE06": {"net_spin_moment_mu_B": 0, "atoms": [{"atom": "In264", "bonds_angstrom": {"O104": 2.058, "O142": 2.06, "O217": 2.097, "O111": 2.121, "O201": 2.338}, "iao_charge": 1.08}, {"atom": "Ga6", "bonds_angstrom": {"O201": 1.808, "O238": 1.824, "O131": 1.846, "O236": 1.875}, "bond_angles_degrees": [91.2, 93.9, 106.7, 114.0, 116.0, 134.1], "iao_charge": 0.96, "iao_charge_in_the_clean_stack": 0.95}, {"atom": "O104", "bonds_angstrom": {"Zn50": 1.954, "Zn62": 1.989, "Zn35": 1.994, "In264": 2.058}, "bond_angles_degrees": [89.7, 101.9, 105.8, 110.5, 112.2, 134.6], "iao_charge": -1.23, "iao_charge_in_the_clean_stack": -1.18}, {"atom": "O142", "bonds_angstrom": {"Hf174": 1.959, "In264": 2.06, "Zn33": 2.19, "Zn46": 2.206}, "bond_angles_degrees": [89.8, 96.3, 96.7, 110.2, 124.2, 132.7], "iao_charge": -0.91, "iao_charge_in_the_clean_stack": -0.93}, {"atom": "Ga9", "bonds_angstrom": {"O83": 1.842, "O116": 1.918, "O91": 1.929, "O122": 1.969, "O92": 2.067}, "iao_charge": 0.9, "iao_charge_in_the_clean_stack": 0.96}, {"atom": "O241", "bonds_angstrom": {"Zn32": 2.022, "Hf167": 2.113, "Hf169": 2.173, "Hf176": 2.335}, "bond_angles_degrees": [86.4, 87.1, 97.7, 113.3, 118.6, 147.4], "iao_charge": -0.91, "iao_charge_in_the_clean_stack": -0.92}, {"atom": "In14", "bonds_angstrom": {"O190": 2.125, "O137": 2.222, "O111": 2.223, "O97": 2.225, "O132": 2.242, "O143": 2.424}, "iao_charge": 1.07, "iao_charge_in_the_clean_stack": 1.04}, {"atom": "O92", "bonds_angstrom": {"Zn28": 1.985, "Zn53": 2.037, "Ga9": 2.067, "Zn32": 2.068}, "bond_angles_degrees": [83.2, 84.2, 92.6, 109.6, 134.9, 157.4], "iao_charge": -1.17, "iao_charge_in_the_clean_stack": -1.02}], "new_bonds_angstrom": {"Ga6–O236": 1.88, "Ga6–O238": 1.82, "Ga9–O116": 1.92, "In14–O111": 2.22, "In21–O137": 2.12, "Zn24–O78": 2.13, "Zn24–O230": 1.99, "Zn26–O117": 2.3, "Zn28–O92": 1.98, "Zn33–O142": 2.19, "Zn37–O190": 2.18, "Zn40–O110": 2.26, "Zn46–O142": 2.21, "Zn46–O245": 2.08, "Zn53–O91": 2.27, "Zn53–O240": 2.03, "Zn59–O122": 2.11, "Zn62–O76": 2.02, "O77–Hf182": 2.56, "O80–Hf167": 2.26, "O94–Hf153": 2.76, "O104–In264": 2.06, "O111–In264": 2.12, "O115–Hf177": 2.82, "O131–Hf175": 2.17, "O133–Hf144": 2.44, "O142–In264": 2.06, "Hf145–O192": 2.13, "Hf145–O256": 2.28, "Hf172–O250": 2.25, "Hf176–O241": 2.33, "O201–In264": 2.34, "O217–In264": 2.1}, "broken_bonds_angstrom": {"Ga6–O104": 3.55, "Ga6–O142": 3.75, "Ga9–O241": 3.48, "In14–O92": 2.64, "In15–O83": 2.79, "In15–O111": 3.57, "In21–O123": 3.03, "In21–O240": 3.65, "Zn24–O236": 2.92, "Zn28–O230": 3.22, "Zn33–O95": 2.37, "Zn36–O190": 2.94, "Zn40–O138": 3.04, "Zn46–O91": 3.24, "Zn53–O142": 4.24, "Zn59–O140": 2.39, "Zn62–O111": 3.38, "O70–Hf153": 3.09, "O80–Hf159": 2.92, "O116–Hf174": 3.86, "O135–Hf166": 2.84, "Hf145–O201": 3.82, "Hf145–O238": 3.49, "Hf161–O256": 3.01, "Hf169–O217": 3.67, "Hf172–O251": 3.37, "Hf182–O192": 3.57}, "largest_move_of_a_host_atom_angstrom": {"within 5 Å": 1.57, "beyond": 1.06}, "included_correction_for_periodic_images_eV": 0.11, "near_atoms_angstrom": {"In264": [0.0, 0.0, 0.0], "O104": [1.82, -0.05, -0.95], "O142": [-1.61, 1.14, 0.59], "O217": [0.48, -1.77, 1.02], "O111": [-1.19, -1.18, -1.3], "O201": [0.72, 2.15, 0.58], "Zn53": [-0.61, -2.88, -0.32], "O95": [0.16, 1.7, -2.43], "Zn50": [2.38, -1.9, -0.66], "Zn33": [-1.88, 2.19, -1.32], "Zn62": [1.43, 0.26, -2.88], "Ga6": [1.77, 1.88, 2.03], "Zn31": [1.14, 2.88, -1.19], "Zn46": [-0.92, 3.02, 1.51], "Hf174": [-2.86, 0.63, 2.0], "Zn64": [-1.27, -1.01, -3.24], "O240": [1.15, -3.3, -1.25], "Zn35": [3.37, 1.2, -1.08], "O97": [-3.32, 0.87, -1.64], "O190": [-3.64, -0.87, 0.81], "O131": [2.76, 0.46, 2.65], "In14": [-3.41, -1.32, -1.25], "O238": [0.67, 1.91, 3.48], "O92": [-2.53, -3.37, 0.15], "Zn32": [-3.06, -2.48, 1.93], "O116": [-2.03, 3.89, 0.11], "O132": [-2.84, -2.26, -3.21], "O236": [3.26, 3.01, 2.11], "O91": [-0.43, -4.87, 0.75], "O83": [-1.08, -4.62, -1.92], "Hf169": [-0.57, -4.79, 2.8], "Ga9": [-1.92, -5.27, -0.41], "O241": [-2.68, -4.25, 2.83], "O137": [-5.23, -2.51, -0.82], "O143": [-5.0, -0.75, -2.99], "Zn28": [-4.36, -4.1, -0.14], "O122": [-3.56, -5.24, -1.49], "Hf176": [-2.51, -4.31, 5.16], "Hf167": [-4.68, -4.88, 3.06]}}, "higher_forms_without_the_electronic_search": {"r²SCAN": [{"eV_higher": 0.48, "net_spin_moment_mu_B": 0, "new_bonds_angstrom": {"Ga4–O86": 2.29, "In20–O230": 2.17, "Zn28–O92": 1.97, "Zn28–O117": 2.08, "Zn32–O185": 2.26, "Zn32–O199": 2.17, "Zn33–O122": 2.03, "Zn53–O190": 2.06, "Zn62–O76": 2.12, "O80–Hf167": 2.17, "O95–In264": 2.2, "O97–In264": 2.13, "O111–In264": 2.15, "O116–In264": 2.5, "O142–In264": 2.15, "O190–In264": 2.27}, "broken_bonds_angstrom": {"Ga9–O241": 2.9, "In14–O97": 3.14, "In15–O111": 2.57, "In20–O261": 3.36, "Zn28–O122": 2.93, "Zn28–O230": 3.29, "Zn32–O92": 3.26, "Zn32–O190": 3.27, "Zn33–O95": 3.04, "Zn36–O190": 2.63, "Zn53–O142": 2.64, "Zn62–O111": 2.75, "O80–Hf159": 3.1, "Hf150–O234": 3.1}}, {"eV_higher": 0.67, "net_spin_moment_mu_B": 0, "new_bonds_angstrom": {"Ga4–O86": 2.17, "Ga6–O238": 2.06, "In20–O230": 2.18, "Zn28–O92": 1.98, "Zn28–O117": 2.02, "Zn33–O122": 2.11, "Zn36–O143": 2.15, "Zn53–O190": 2.0, "Zn62–O76": 1.95, "Zn62–O216": 2.23, "O77–Hf182": 2.52, "O80–Hf167": 2.18, "O95–In264": 2.15, "O97–In264": 2.24, "O104–In264": 2.33, "O111–In264": 2.08, "O131–Hf175": 2.32, "O142–In264": 2.1, "Hf176–O241": 2.8, "Hf181–O237": 2.44}, "broken_bonds_angstrom": {"Ga4–O143": 2.95, "Ga9–O241": 3.19, "In14–O97": 2.81, "In15–O111": 2.64, "In20–O261": 3.33, "Zn28–O122": 2.9, "Zn28–O230": 2.99, "Zn32–O92": 3.1, "Zn33–O95": 3.15, "Zn36–O190": 2.99, "Zn44–O216": 3.27, "Zn53–O142": 2.8, "Zn62–O104": 3.17, "Zn62–O111": 3.63, "O80–Hf159": 3.22, "O117–Hf182": 3.08, "Hf150–O234": 3.13, "Hf181–O251": 2.98, "Hf182–O192": 3.17}}, {"eV_higher": 0.75, "net_spin_moment_mu_B": 0, "new_bonds_angstrom": {"Ga6–O238": 2.03, "In20–O230": 2.17, "Zn28–O92": 1.97, "Zn28–O117": 2.02, "Zn33–O122": 2.18, "Zn33–In264": 3.04, "Zn53–O190": 2.0, "Zn62–O76": 1.97, "Zn62–O216": 2.15, "O77–Hf182": 2.49, "O80–Hf167": 2.18, "O95–In264": 2.12, "O104–In264": 2.24, "O111–In264": 2.05, "O131–Hf175": 2.29, "O133–Hf144": 2.74, "O142–In264": 2.08, "Hf176–O241": 2.77, "Hf181–O237": 2.44}, "broken_bonds_angstrom": {"Ga9–O241": 3.24, "In15–O111": 2.73, "In20–O261": 3.29, "Zn28–O122": 2.93, "Zn28–O230": 3.04, "Zn32–O92": 3.11, "Zn33–O95": 3.09, "Zn36–O190": 2.94, "Zn44–O216": 3.29, "Zn53–O142": 2.85, "Zn62–O104": 3.3, "Zn62–O111": 3.67, "O80–Hf159": 3.23, "O117–Hf182": 3.07, "Hf150–O234": 3.11, "Hf181–O251": 2.98, "Hf182–O192": 3.25}}, {"eV_higher": 0.91, "net_spin_moment_mu_B": 0, "new_bonds_angstrom": {"Ga4–O86": 2.17, "Ga6–O238": 1.99, "In20–O230": 2.23, "Zn24–O78": 2.1, "Zn28–O117": 2.13, "Zn33–O68": 2.04, "Zn36–O143": 2.16, "Zn62–O76": 2.0, "Zn64–O97": 2.19, "O95–In264": 2.15, "O97–In264": 2.12, "O104–In264": 2.23, "O111–In264": 2.19, "O131–Hf175": 2.38, "O142–In264": 2.15, "O201–In264": 2.44}, "broken_bonds_angstrom": {"Ga4–O143": 3.02, "In14–O97": 2.61, "In20–O261": 3.22, "Zn24–O68": 3.18, "Zn33–O95": 3.52, "Zn36–O97": 2.87, "Zn62–O104": 2.97, "Zn62–O111": 3.01, "O117–Hf182": 3.17, "Hf145–O201": 3.09}}, {"eV_higher": 0.99, "net_spin_moment_mu_B": 0, "new_bonds_angstrom": {"In20–O230": 2.16, "Zn24–O78": 2.05, "Zn28–O117": 2.12, "Zn29–O129": 2.23, "Zn33–O68": 1.96, "O95–In264": 2.15, "O97–In264": 2.14, "O111–In264": 2.12, "O116–In264": 2.21, "O131–Hf175": 2.39, "O142–In264": 2.17, "Hf181–O237": 2.46}, "broken_bonds_angstrom": {"In15–O111": 2.74, "In20–O261": 3.27, "Zn24–O68": 2.9, "Zn28–O230": 2.49, "Zn29–O116": 2.9, "Zn33–O95": 3.5, "O117–Hf182": 3.2, "Hf181–O251": 2.92}}, {"eV_higher": 1.03, "net_spin_moment_mu_B": 0, "new_bonds_angstrom": {"In20–O118": 2.48, "In20–O230": 2.19, "Zn24–O78": 2.02, "Zn29–O129": 2.18, "Zn33–O68": 2.03, "Zn33–O122": 2.03, "O95–In264": 2.15, "O97–In264": 2.1, "O111–In264": 2.15, "O116–In264": 2.15, "O131–Hf175": 2.75, "O142–In264": 2.29}, "broken_bonds_angstrom": {"In15–O111": 3.05, "In20–O122": 2.75, "In20–O261": 3.52, "Zn24–O68": 2.87, "Zn25–O87": 2.79, "Zn29–O116": 2.76, "Zn33–O95": 3.95, "Zn33–O97": 3.22}}, {"eV_higher": 1.06, "net_spin_moment_mu_B": 0, "new_bonds_angstrom": {"Zn33–O85": 2.06, "Zn33–O138": 1.93, "Zn33–O246": 1.9, "Zn40–O110": 2.01, "Zn44–O134": 2.24, "O95–In264": 2.13, "O97–In264": 2.09, "O116–In264": 2.07, "O261–In264": 2.18}, "broken_bonds_angstrom": {"Ga3–O67": 2.85, "In16–O261": 3.04, "Zn25–O87": 2.56, "Zn33–O95": 3.78, "Zn33–O97": 3.26, "Zn33–O116": 4.85, "Zn40–O138": 3.29, "Zn44–O246": 2.79, "Zn48–O85": 2.7, "O119–Hf171": 3.0}}]}}], "charges_tried_and_not_held": {"HSE06": {"+2": "an electron lay in the stack's own empty states, wholly or in part"}, "r²SCAN": {"0": "an electron lay in the stack's own empty states, wholly or in part"}}, "agreement_of_the_functionals": {"formation_energies_of_one_sign": "1 of 1"}, "run_times": ["r²SCAN relaxation in our DFT code, 10 runs (263 to 264 atoms): 108 to 1,989 s each on 16 vCPUs (AMD EPYC, Intel Xeon).", "search of the defect's forms with the learned potential PET-MAD, 2 runs (264 atoms): 696 to 931 s each on 16 vCPUs (AMD EPYC).", "r²SCAN single point with a search for lower states in our DFT code (263 atoms): 173 s on 32 vCPUs (AMD EPYC).", "r²SCAN rough single points on the proposed forms in our DFT code, 8 runs (264 atoms): 213 to 318 s each on 16 vCPUs (AMD EPYC, AMD EPYC 9755, Intel Xeon, Intel Xeon 6975P-C).", "relaxations with a learned potential, and not DFT, 3 runs (264 atoms): 6 to 14 s each on one shared H100.", "r²SCAN relaxation in our DFT code, 24 runs (263 to 264 atoms): 17 to 55 s each on one H100.", "r²SCAN single point with a search for lower states in our DFT code, 3 runs (264 atoms): 18 to 19 s each on one H100.", "HSE06 relaxation in our DFT code, 2 runs (263 to 526 atoms): 42 to 44 s each on one H200.", "HSE06 single point with a search for lower states in our DFT code (263 atoms): 1,211 s on 32 vCPUs (AMD EPYC).", "HSE06 relaxation in our DFT code, 3 runs (264 to 527 atoms): 32 to 113 s each on one H100.", "HSE06 single point with a search for lower states in our DFT code (264 atoms): 63 s on one H100.", "HISS single point with a search for lower states in our DFT code (264 atoms): 84 s on one H100.", "HISS single point with a search for lower states in our DFT code (263 atoms): 1,617 s on 32 vCPUs (AMD EPYC).", "TASK single point with a search for lower states in our DFT code (264 atoms): 19 s on one H100.", "TASK single point with a search for lower states in our DFT code (263 atoms): 174 s on 32 vCPUs (AMD EPYC)."]}